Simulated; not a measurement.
{"formula": "CaScO(AsO4)", "space_group": "C2/c", "property": "surface energy and band edges", "of": {"face": "(1 1 -2)", "termination": "O, with O at 0.76 Å and O at 1.37 Å beneath it as cut"}, "method": {"name": "r²SCAN on a slab, with HSE06 for the band edges that are marked so", "program": "dft", "known_error": "In our tests on ten faces, ionisation energies were on average 0.4 eV off in HSE06 and 0.8 in r²SCAN, and up to 1.1 and 1.7 too low (MgO), and seven faces' affinities 0.3 and 0.4 eV off on average, and up to 0.9 and 1.2; the surface energy is untested."}, "notes": ["The band edges are the crystal's own, and leave out the face's states in the gap.", "The cut isn't flat, but goes round some atoms.", "The cut breaks 9.6 Ca–O (2.48 to 2.70 Å) and 6.4 Sc–O (1.97 to 2.20 Å) bonds per nm², for the two new faces together.", "The slab is bare and stoichiometric. A learned potential (PET-OMat) chose its cut and starting positions, from which r²SCAN relaxed it, with its middle held. A reconstruction may have been missed.", "The remaining notes are on the crystal's structure and ground state.", "The gap in r²SCAN is typically 20 to 30% too narrow, by our tests."], "caution": "Some of these results are doubtful; see the notes after them.", "values": {"surface_energy_J_per_m2": 1.14, "ionisation_energy_eV": 7.85, "electron_affinity_eV": 4.17, "ionisation_energy_hse06_eV": 8.67, "electron_affinity_hse06_eV": 3.82, "gap_at_face_eV": 2.77, "filled_surface_states_above_valence_top_eV": 0.92, "tensile_surface_stress_averaged_over_directions_N_per_m": 0.3, "outer_atoms_move_out_from_slab_middle_A": {"O": -0.5}}, "structure": {"cell": {"a": 6.837, "b": 9.097, "c": 7.242, "beta": 112.54}, "sites": [["Ca", "4e", 0, 0.3233, 0.25], ["Sc", "4a", 0, 0, 0], ["As", "4e", 0, 0.6745, 0.25], ["O", "4e", 0, 0.0846, 0.25], ["O", "8f", 0.1122, 0.2187, 0.6254], ["O", "8f", 0.1711, 0.4393, 0.9204]], "relaxed_in": "r²SCAN", "starting_structure": "a calculated one from the Alexandria database", "slab": {"atoms": 96, "thickness_A": 20.0, "surface_cell": {"a": 5.69, "b": 11.02, "gamma": 85.5}}}, "ground_state": {"method": "r²SCAN", "program": "dft", "energy_above_hull_meV_per_atom": 24, "magnetic_order": "none"}, "notes_on_the_results": {"notes": ["Relaxing moves O atoms by up to 1.1 Å, so the values are of a face that has rearranged, and may no longer end as it was cut."]}, "run_times": {"this_property": ["The learned potential PET-OMat, first guess at the structure, which DFT may not use (16 atoms): 10 s on 4 vCPUs (AMD EPYC).", "The learned potential PET-OMat, screening and relaxations of candidate slabs, 3 runs (at most 128 atoms): from 3.1 min (1 face) to 14 min (14 faces) on 16 vCPUs, summing to 21 min.", "r²SCAN relaxation in a fixed cell, 6 runs (cell with vacuum): from 18 s (48 atoms, 9 k-points, 8 steps) to 96 s (96 atoms, 6 k-points, 6 steps) on 16 vCPUs, summing to 4.8 min.", "r²SCAN single point, 8 runs (cell with vacuum): from 9 s (64 atoms, 4 k-points) to 79 s (96 atoms, 8 k-points) on 16 vCPUs, summing to 4.2 min.", "r²SCAN single point, 4 runs: from 13 s (16 atoms, 60 k-points) to 27 s (32 atoms, 6 k-points, cell with vacuum) on 4 vCPUs (Intel Xeon), summing to 80 s.", "r²SCAN single point with band energies, 3 runs (cell with vacuum): from 42 s (96 atoms, 9 k-points, bands at 14 k-points) to 3.4 min (96 atoms, 8 k-points, bands at 22 k-points) on 16 vCPUs, summing to 5.5 min.", "r²SCAN single point with band energies, 2 runs (16 atoms, bands at 1 k-point): 11 s (24 k-points) and 13 s (45 k-points) on 4 vCPUs (Intel Xeon).", "HSE06 single point with band energies (16 atoms, 24 k-points, bands at 1 k-point): 10 s on 16 vCPUs (Intel Xeon).", "HSE06 single point, 3 runs (cell with vacuum): from 48 s (64 atoms, 4 k-points) to 87 s (64 atoms, 6 k-points) on 16 vCPUs, summing to 3.6 min.", "Together these used 11 vCPU-hours.", "These runs were for 3 cuts of its faces together."]}}